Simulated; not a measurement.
{"formula": "SbAs", "space_group": "R3m", "property": "relaxed structure and ground state", "method": {"name": "MS2", "program": "VASP 6.6.1", "in_general": "The crystal is relaxed with density functional theory in VASP, a plane-wave PAW code, using MS2, a meta-GGA functional, with spin. DFT starts from a learned potential's guess (PET-MAD or PET-OMat) where that lies near the starting structure, and from the starting structure too where the guess goes far. A few collinear magnetic orders are tried wherever a moment survives, and the relaxation keeps the starting symmetry unless such an order lowers it. All this is at 0 K, for perfectly ordered crystals, without zero-point energy, spin–orbit coupling, a Hubbard U or long-range dispersion forces. VASP gives the energies, forces and stresses, and our own optimiser moves the atoms and the cell, with the stress corrected for the finite cutoff. In our tests, runs on one structure settled in states up to 0.17 eV per atom apart, and volumes were up to 8% too small.", "caveats": ["SbAs is usually described with Sb and As sharing the one site of arsenic's structure. This is an ordered model of it, in R3m."]}, "structure": {"cell": {"a": 4.053, "c": 10.566}, "sites": [["Sb", "3a", 0, 0, 0.232], ["As", "3a", 0, 0, 0.7649]], "relaxed_in": "MS2", "starting_structure": "a guess, made by ordering Sb and As on the sites of arsenic's structure, in the cell of an entry of the Crystallography Open Database", "before_relaxation": {"space_group": "R3m", "cell": {"a": 4.025, "c": 10.837}, "sites": [["Sb", "3a", 0, 0, 0.232], ["As", "3a", 0, 0, 0.768]]}}, "values": {"volume_Å3_per_atom": 25.06, "density_g_per_cm3": 6.52, "formation_energy_eV_per_atom": -0.008, "band_gap_eV": 0.0, "magnetic_order": "none"}, "notes_on_the_results": {"notes": ["Relaxed SbAs: space group R3m, 2 atoms in the primitive cell, 25.06 Å³ per atom, 6.52 g/cm³", "Neighbours: Sb has 6 As (3 at 2.73 and 3 at 3.15 Å). As has 6 Sb (3 at 2.73 and 3 at 3.15 Å).", "The strongest bonds, judged by their lengths, form layers, but the longer bonds between those, of which the shortest is Sb–As at 3.15 Å, add up to enough for the network to count as three-dimensional.", "Formation energy: −0.008 eV per atom, from rhombohedral Sb (space group R-3m) and grey As (space group R-3m).", "Magnetism: no moments survive from a start with parallel spins.", "Band gap (MS2): none, as the valence and conduction bands overlap, by at least 0.57 eV. The density of states at the Fermi level, averaged over about 0.1 eV, is 0.10 per eV per atom."]}, "run_times": {"this_calculation": ["The learned potential PET-MAD, first guess at the structure, which DFT may not use (2 atoms): 29 s on 4 vCPUs (AMD EPYC).", "VASP, MS2 single point (2 atoms, 108 k-points, spin-polarised, light settings): 28 s on 4 vCPUs (AMD EPYC).", "The learned potential PET-OMat, finite-difference Hessian to precondition DFT's relaxation, 3 runs (2 atoms): 7 to 9 s each on 4 vCPUs (Intel Xeon), summing to 23 s.", "VASP, MS2 relaxation (2 atoms, 6×6×6 k-mesh, 5 steps): 2.2 min on 4 vCPUs (AMD EPYC).", "VASP, MS2 relaxation, 2 runs (2 atoms): 1.9 min (1,024 k-points, 4 steps) and 3.4 min (13×13×13 k-mesh, 3 steps) on 16 vCPUs (AMD EPYC).", "VASP, MS2 single point with band energies (2 atoms, 1,024 k-points, bands at 1,083 k-points): 13 min on 4 vCPUs (AMD EPYC).", "Together these used 2.5 vCPU-hours."]}}